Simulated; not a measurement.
{"step": "CHCCHCC* → CCCHCC* + H*", "face": "ScSi(010)", "about": "Part of a network of reactions for the thermal atomic layer deposition of ScSi on itself. The slab was cut from the crystal at rev-vdW-DF2's lattice (a = 3.975, b = 9.870, c = 3.658 Å), and is 7.6 Å thick, with its lowest 50% of atoms held and Sc and Si outermost. In rev-vdW-DF2 it had the lowest surface energy of 26 endings of 9 low-index faces that aren't polar, each in its smallest cell, at chemical potentials midway between those of the film's equilibria with its two neighbouring solids. In rev-vdW-DF2's tests of this slab with Cl, CO and an adatom, a finer k-mesh than the energies' moved an energy of adsorption by up to 0.01 eV (0.6%), a wider cell (where the site was the same) by 0.007 eV (0.3%), and more held layers by 0.02 eV (1.1%), where the percentages are of those energies' mean size. Its low work function can bring the program's warning of density in the vacuum, but 7.5 Å more vacuum moved the energies of HN(CH₃)₂, CH₃ and Br by at most 0.001 eV (0.1% of their binding).", "method": "Plane-wave PAW DFT in our DFT code. rev-vdW-DF2 made the structures and vibrations, from starts that learned potentials proposed, and r²SCAN+rVV10, optB88-vdW and RPBE are single points on those structures. optB88-vdW is close kin to rev-vdW-DF2, so their agreement shows little, and RPBE has no dispersion, so it binds large fragments too weakly. A star marks what is adsorbed. Each fragment is alone in its cell on a clean face, where a film that grows is crowded and rough. Energies are electronic, with no zero-point energy unless they say so. The slab is Sc32Si32, with its lowest 32 atoms held, in a cell of 1.16 nm² by 25 Å, with a dipole correction. Its k-mesh is 2×2 shifted for structures and 3×3 for energies, which are extrapolated from a Gaussian smearing of 0.2 eV. Each energy had a search for lower electronic states. rev-vdW-DF2's also tested for a magnet, and the other methods have spin only where it found one. Wavenumbers are with the slab held still, so by the reduced mass the stretch of a bond to one of its atoms is too low, by up to about half where that atom is much the lighter. Reactants and products are each at their lowest found, and apart, from runs that aren't among those timed here. Atoms count as bonded within 1.22 times the sum of their covalent radii plus 0.1 Å, and hollows of different stacking aren't told apart.", "search": "The learned potential PET-MAD began 18 scans and 40 guesses with the bonds half made, and refined the lowest, which it also tried at 24 other places. Another learned potential climbed from 32 copies of the lowest tops. DFT tried 2 of the lowest paths, and a lower one may exist. Moves between sites and conformers are taken to be faster than the step. One calculator jumped between all these structures, which is the likely cause of any warning on its trajectory's energy.", "known_errors": ["Against 15 barriers of small molecules on Ru, Rh, Ir and NiAl, derived from measurements (three are those of functionals that match molecular beams, one of them RPBE), the mean absolute error was 0.41 eV (46% of the mean size) in rev-vdW-DF2, 0.50 (55%) in r²SCAN+rVV10, 0.35 (39%) in optB88-vdW and 0.16 (18%) in RPBE. On average rev-vdW-DF2 put the 7 from the gas 0.56 eV (77%) too low, the 5 splittings on the surface 0.29 eV (31%) too low and the 3 recombinations 0.28 eV (22%) too high. In rev-vdW-DF2, 29 differences between them of over 0.2 eV (0.87 on average) were 58% off, and 86% had the right sign. So rev-vdW-DF2 missed our pass mark (0.2 eV and 25%, with differences under 50% off and 85% right in sign). RPBE met it. Trends between faces are barely tested. No measured case had a halogen, a precursor or a large ligand, or was on Mo or a silicide.", "A random 162 steps were searched again on PET-MAD alone, about three times as hard and from another seed. In rev-vdW-DF2 its top was over 0.1 eV lower (about 14% of a typical barrier) in 24, and that much higher in 11. Only 10 of the lower ones were converged saddles that lead to the products, and those were at most 0.5 eV lower.", "As a test of the program alone, VASP made r²SCAN+rVV10 single points on the same structures for 1099 steps of smaller fragments without spin. Its barriers differed from our DFT code's by a mean 0.004 eV (0.6% of their mean size), and by at most 0.03."], "outcome": "The top is a saddle that was converged on DFT's forces, with a negative curvature along its mode. DFT relaxations from its two sides gave the structures before and after it. Those could stop at 0.05 eV/Å, so either may be a shelf and no true minimum.", "top_above_the_reactants_eV": {"rev-vdW-DF2": 0.92, "r²SCAN+rVV10": 0.99, "optB88-vdW": 0.9, "RPBE": 0.96, "range": "0.09 eV, 10% of their mean size (0.09 eV without RPBE)"}, "reaction_energy_eV": {"rev-vdW-DF2": 0.07, "r²SCAN+rVV10": 0.06, "optB88-vdW": 0.01, "RPBE": 0.04, "range": "0.06 eV, of values near zero (0.06 eV without RPBE)", "signs": "too near zero to tell"}, "rates": {"about": "By transition-state theory, at kT/h over the highest in free energy of the top and the two sides, with no tunnelling, diffusion or count of equivalent paths. Where two fragments meet, a constant is per site, and is to be multiplied by both coverages. The adsorbate's atoms vibrate harmonically on a rigid slab, with imaginary modes and those under 50 cm⁻¹ raised to that, which understates the entropy of what is loosely bound.", "°C": [200, 300, 400], "forward": {"rev-vdW-DF2_zero_point_change_to_the_top_eV": -0.15, "rev-vdW-DF2_prefactor_over_the_top_at_300_°C_per_s": "7.9e+12", "log10_rate_constant_per_s": {"rev-vdW-DF2": [4.6, 6.1, 7.2], "r²SCAN+rVV10": [3.8, 5.5, 6.6], "optB88-vdW": [4.8, 6.3, 7.3], "RPBE": [4.2, 5.7, 6.9], "range": [1.0, 0.8, 0.7], "range_without_RPBE": [1.0, 0.8, 0.7]}}, "backward": {"rev-vdW-DF2_zero_point_change_to_the_top_eV": -0.05, "rev-vdW-DF2_prefactor_over_the_top_at_300_°C_per_s": "1.1e+13", "log10_rate_constant_per_s": {"rev-vdW-DF2": [4.4, 5.9, 7.0], "r²SCAN+rVV10": [3.5, 5.2, 6.4], "optB88-vdW": [3.9, 5.6, 6.7], "RPBE": [3.6, 5.3, 6.5], "range": [0.9, 0.7, 0.6], "range_without_RPBE": [0.9, 0.7, 0.6]}}}, "in_rev-vdW-DF2": {"apart": {"CHCCHCC*": "C to 2 Sc; C to 1 Sc (×2); C to 2 Sc and 1 Si (×2)", "CCCHCC*": "C to 2 Sc and 1 Si; C to 2 Sc (×2); C to 1 Sc (×2)", "H*": "H to 2 Sc"}, "along_the_path": {"before": {"eV_against_the_top_on_the_structures_mesh": -0.92, "parting_C6–H7_Å": 1.13, "bonded": "C to 2 Sc; C to 1 Sc (×2); C to 2 Sc and 1 Si (×2)"}, "top": {"eV_against_the_top_on_the_structures_mesh": 0.0, "parting_C6–H7_Å": 1.8, "bonded": "C to 2 Sc (×2); C to 1 Sc (×2); C to 2 Sc and 1 Si; H to 2 Sc"}, "after": {"eV_against_the_top_on_the_structures_mesh": -0.19, "parting_C6–H7_Å": 2.53, "bonded": "C to 2 Sc (×2); C to 1 Sc (×2); C to 2 Sc and 1 Si; H to 2 Sc and 1 Si"}}, "at_the_top": {"bonds_to_the_slab_Å": {"C1–Sc(s)": [2.25, 2.49], "C2–Sc(s)": [2.34], "C3–Sc(s)": [2.46], "C5–Sc(s)": [2.48, 2.59], "C6–Si(s)": [1.98], "C6–Sc(s)": [2.18, 2.47], "H7–Sc(s)": [2.12, 2.22]}, "own_bonds_Å": {"C1–C2": 1.26, "C2–C3": 1.41, "C3–H4": 1.1, "C3–C5": 1.4, "C5–C6": 1.35}, "bader_charge_e": -2.81, "bader_charges_e": {"C1": -0.44, "C2": -0.49, "C3": -0.06, "H4": 0.03, "C5": -0.45, "C6": -0.99, "H7": -0.4}, "work_function_eV": {"clean": 2.93, "with_it": 3.7}, "d_band_centre_of_the_bonded_atoms_when_clean_eV": 1.38, "largest_move_of_a_slab_atom_Å": 0.33, "wavenumbers_cm-1": "672i 142 185 213 263 269 302 330 403 475 536 622 689 741 765 949 1088 1284 1508 1900 2973", "structure_Å": "C1 0.00 0.00 1.84; C2 0.52 1.02 2.36; C3 1.09 2.31 2.40; H4 1.94 2.53 3.05; C5 0.61 3.32 1.55; C6 0.91 4.56 1.11; H7 2.52 5.34 1.31; Sc(s) -0.88 -1.26 0.19; Sc(s) 1.39 1.26 0.20; Sc(s) -1.29 4.03 0.11; Si(s) 1.34 4.00 -0.75; Sc(s) 1.17 6.51 0.17; Sc(s) 3.94 4.13 0.10"}}, "run_times": ["a search for a fragment's poses with the learned potential PET-MAD (71 atoms): 526 s on 16 vCPUs (AMD EPYC).", "a search for a step's saddles with the learned potential PET-MAD (71 atoms): 1,049 s on 16 vCPUs (AMD EPYC).", "rev-vdW-DF2 search for a saddle and its ends in our DFT code, with the learned potential PET-MAD choosing the steps (71 atoms): 744 s on 16 vCPUs (AMD EPYC).", "rev-vdW-DF2 relaxation of a slab in our DFT code (64 atoms): 66 s on 16 vCPUs (Intel Xeon).", "rev-vdW-DF2 single point on a slab in our DFT code, with a search for lower electronic states, 3 runs (64 to 71 atoms): 26 to 403 s each on 16 vCPUs (AMD EPYC, Intel Xeon).", "r²SCAN+rVV10 single point on a slab in our DFT code, with a search for lower electronic states, 2 runs (64 to 71 atoms): 99 to 145 s each on 16 vCPUs (AMD EPYC).", "optB88-vdW single point on a slab in our DFT code, with a search for lower electronic states, 2 runs (64 to 71 atoms): 34 to 52 s each on 16 vCPUs (AMD EPYC).", "RPBE single point on a slab in our DFT code, with a search for lower electronic states, 2 runs (64 to 71 atoms): 30 to 48 s each on 16 vCPUs (AMD EPYC, Intel Xeon).", "searches for saddles and their ends with a learned potential, and not DFT (71 atoms): 19 s on one shared H100.", "rev-vdW-DF2 force constants of an adsorbate by finite differences in our DFT code, 2 runs (71 atoms): 434 to 568 s each on 16 vCPUs (Intel Xeon)."]}